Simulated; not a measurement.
{"formula": "Rb2Cd2Si2O7", "space_group": "P-31m", "property": "spin–orbit splittings at the band edges", "method": {"name": "r²SCAN with spin–orbit coupling", "program": "dft", "known_error": "In our tests on 11 semiconductors with no atom heavier than tellurium, r²SCAN's split-off energies were typically 5% under the measured ones (in Carrier and Wei, arXiv:cond-mat/0403409), while its gaps are usually too narrow, and its spin splittings have had only one test against measurement (Sakano et al., arXiv:1205.3005)."}, "notes": ["The bands, and so the gap, were made self-consistent with spin–orbit coupling, with no atom moved.", "The crystal has an inversion, which with time reversal keeps every level twofold, so no band's spins are split.", "The remaining notes are on the crystal's structure and ground state.", "The gap in r²SCAN is typically 20 to 30% too narrow, by our tests."], "values": {"r²SCAN_gap_without_the_coupling_eV": 3.2, "r²SCAN_gap_with_the_coupling_eV": 3.2, "valence_top_at": "H", "conduction_bottom_at": "Γ", "valence_spin_splitting_meV": 0, "valence_spin_splitting_coefficient_α_eV_Å": 0, "conduction_spin_splitting_meV": 0, "conduction_spin_splitting_coefficient_α_eV_Å": 0}, "structure": {"cell": {"a": 5.421, "c": 6.894}, "sites": [["Rb", "2c", "1/3", "2/3", 0], ["Cd", "2d", "1/3", "2/3", 0.5], ["Si", "2e", 0, 0, 0.2469], ["O", "1a", 0, 0, 0], ["O", "6k", 0.2911, 0, 0.3071]], "relaxed_in": "r²SCAN", "starting_structure": "a calculated one, made by putting other elements into a structure from the Materials Project or the Crystallography Open Database and relaxing it with the learned potential PET-OMat"}, "ground_state": {"method": "r²SCAN", "program": "dft", "energy_above_hull_meV_per_atom": 21, "magnetic_order": "none"}, "notes_on_the_results": {"notes": ["Without the coupling, neither edge is a threefold level that lies clear of the other bands, so no split-off energy is given."]}, "run_times": {"this_property": ["r²SCAN+SOC single point with band energies (13 atoms, 81 k-points, with a search for the band edges over many further k-points): 10 s on 16 vCPUs (Intel Xeon)."]}}